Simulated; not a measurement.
{"formula": "ScCu2Ge2", "space_group": "P4/nmm", "property": "relaxed structure and formation energy", "method": {"name": "r²SCAN", "program": "dft", "known_error": "On alloys and other crystals with few anions or none in our tests, it missed measured formation enthalpies by 0.05 eV per atom and volumes by 1.5% on average. Its competing phases and elements may have used any of our builds. Put on one zero, their energies agreed within 0.13 meV per atom in nine of ten, but about one magnetic run in fifty ended in another state."}, "notes": ["A learned potential took the relaxation's first steps, and DFT finished it. No distortion of lower symmetry was looked for, except any that an order of spins or orbitals brings, so the crystal may be unstable against one.", "The hull is built from a list of measured and predicted phases of these elements, in the same method. Most of those were relaxed by a learned potential and then loosely by DFT, which in a few left the potential's cell as it was.", "In our tests the cohesive energies of 22 transition metals missed by 0.4 eV per atom on average, and a compound carries its elements' errors in proportion.", "The states at the Fermi level are averaged over about 0.1 eV.", "A label such as Cu1 counts that element's sites, in the structure's order.", "The formation energy is relative to hcp Sc (ferromagnetic in r²SCAN, unlike the real metal; the moments lower that metal by about 40 meV per Sc atom), fcc Cu and diamond Ge."], "values": {"formation_energy_eV_per_atom": -0.359, "energy_above_hull_meV_per_atom": 92, "cohesive_energy_eV_per_atom": 4.27, "band_gap_eV": 0.0, "states_at_fermi_level_per_eV_per_atom": 0.3, "unenhanced_sommerfeld_coefficient_mJ_per_K2_per_mol_of_atoms": 0.72, "density_g_per_cm3": 6.68, "volume_Å3_per_atom": 15.78, "magnetic_order": "none", "dimensions_of_bonding": 3, "is_polar": false, "nearest_neighbours_Å": {"Cu–Ge": 2.3, "Sc–Ge": 2.9}, "neighbours": {"Sc": "8 Ge (4 at 2.90 and 4 at 3.44 Å) and 8 Cu (4 at 3.05 and 4 at 3.10 Å)", "Cu1": "4 Ge at 2.42 Å, 4 Cu at 2.74 Å and 4 Sc at 3.10 Å [distorted cuboctahedron]", "Cu2": "5 Ge (1 at 2.30 and 4 at 2.45 Å) and 4 Sc at 3.05 Å", "Ge1": "4 Cu at 2.45 Å, 4 Ge at 2.74 Å and 4 Sc at 3.44 Å", "Ge2": "5 Cu (1 at 2.30 and 4 at 2.42 Å) and 4 Sc at 2.90 Å"}, "shortest_distances_of_other_pairs_Å": {"Sc–Sc": 3.87}, "lowest_mixture_of_other_formulas": [{"formula": "Sc3Cu4Ge4", "space_group": "Immm", "share_of_atoms": 0.733, "formation_energy_eV_per_atom": -0.614, "structure_is_from": "the Materials Project"}, {"formula": "Cu", "share_of_atoms": 0.133}, {"formula": "Ge", "share_of_atoms": 0.133}], "energy_above_that_mixture_meV_per_atom": 92}, "structure": {"origin_choice": 2, "cell": {"a": 3.869, "c": 10.541}, "sites": [["Sc", "2c", 0.25, 0.25, 0.2302], ["Cu", "2a", 0.75, 0.25, 0], ["Cu", "2c", 0.25, 0.25, 0.6428], ["Ge", "2b", 0.75, 0.25, 0.5], ["Ge", "2c", 0.25, 0.25, 0.8613]], "relaxed_in": "r²SCAN", "before_relaxation": {"source": "a calculated one from the Alexandria database", "space_group": "P4/nmm", "origin_choice": 2, "cell": {"a": 3.891, "c": 10.726}, "sites": [["Sc", "2c", 0.25, 0.25, 0.227], ["Cu", "2a", 0.75, 0.25, 0], ["Cu", "2c", 0.25, 0.25, 0.6446], ["Ge", "2b", 0.75, 0.25, 0.5], ["Ge", "2c", 0.25, 0.25, 0.8615]]}}, "notes_on_the_results": {"notes": ["Another structure of this formula, one built by analogy with a form of ScCu₂Si₂, in space group I4/mmm, lies 49 meV per atom below the crystal. That structure has a formation energy of −0.407 eV per atom and 15.6 Å³ per atom, and is listed with 5 atoms in its primitive cell. On its own mesh of k-points, that structure's gap is zero in r²SCAN.", "No lower state came from starting with parallel or opposed spins."]}, "run_times": {"relaxation_and_ground_state": ["The learned potential PET-MAD, first guess at the structure, which DFT may not use (10 atoms): 15 s on 4 vCPUs (AMD EPYC).", "r²SCAN single point, 11 runs: from 8 s (10 atoms, 200 k-points, light settings) to 65 s (20 atoms, 98 k-points, spin-polarised, light settings) on 4 vCPUs (Intel Xeon), summing to 3.9 min.", "r²SCAN single point, 2 runs (20 atoms, spin-polarised, light settings): 18 s (100 k-points) and 45 s (128 k-points) on 16 vCPUs (Intel Xeon).", "r²SCAN relaxation (10 atoms, 256 k-points, 6 steps): 8 s on 16 vCPUs (AMD EPYC).", "r²SCAN single point with band energies (10 atoms, 294 k-points, bands at 149 k-points): 14 s on 16 vCPUs (Intel Xeon).", "Together these used 39 vCPU-minutes."]}}